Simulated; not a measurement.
{"formula": "NiPt2Zn3", "space_group": "P4/mmm", "property": "optical response and colour of a metal", "method": {"name": "r²SCAN", "program": "dft", "known_error": "In our tests on 21 metals, its reflectance near 633 nm missed the measured one by 4 percentage points in the median, but by 19 to 28 in copper, TiN and AuAl₂, and in an earlier test by 38 in VN."}, "notes": ["The spectrum is that of independent particles, without local fields or spin–orbit coupling. The free electrons' damping isn't calculated, but taken as 0.1 eV. The transitions between bands are smeared by 0.1 eV, and their lifetimes, which would smooth peaks and dips, are left out.", "A reflectance is a flat surface's at normal incidence, and the colour is that of its mirror reflection in daylight. They and ε are means over polarisations. The film is free-standing and has that mean ε, and the sunlight is AM1.5G. The sphere is far smaller than the wavelength, and a value for a range is a mean over photon energy.", "The lowest plasmon is taken as the first energy at which ε₁ rises through zero with an ε₂ under 2, or under 5 if that zero is sharp."], "structure": {"cell": {"a": 2.838, "c": 9.913}, "sites": [["Ni", "1a", 0, 0, 0], ["Pt", "2g", 0, 0, 0.3229], ["Zn", "1d", 0.5, 0.5, 0.5], ["Zn", "2h", 0.5, 0.5, 0.1488]], "relaxed_in": "r²SCAN", "starting_structure": "a calculated one from the Alexandria database"}, "values": {"unscreened_plasma_energy_of_free_electrons_eV": 6.61, "least_unscreened_plasma_energy_over_polarisations_eV": 6.18, "polarisation_of_plasmon_and_onset": "along c", "lowest_plasmon_eV": null, "interband_onset_eV": null, "reflectance_percent": {"450 nm": 49, "550 nm": 56, "633 nm": 62, "650 nm": 63}, "permittivity_at_633_nm": {"ε1": -7.1, "ε2": 15}, "interband_ε2": {"0.5 eV": 39, "0.75 eV": 33, "1 eV": 20, "1.25 eV": 18, "1.5 eV": 18, "2 eV": 14, "3 eV": 9.8, "5 eV": 6.9}, "plasmonic_quality_−ε1/ε2_at_633_nm": 0.46, "colour_CIELAB": {"L*": 80, "a*": 1, "b*": 7, "C*": 7}, "sunlight_absorbed_by_an_opaque_piece_percent": 35, "daylight_through_a_10_nm_film_percent": 31, "width_of_hyperbolic_range_eV": 0.0, "absorption_of_a_small_sphere_in_water_um2_per_um3": {"400 to 700 nm": 21, "700 to 1350 nm": 5.1}, "mean_interband_ε2_from_800_to_2500_nm": 24}, "ground_state": {"method": "r²SCAN", "program": "dft", "energy_above_hull_meV_per_atom": 22, "magnetic_order": "none"}, "notes_on_the_results": {"notes": ["The free electrons' plasma energy is 6.61 eV (6.2 across c and 7.4 along c). The plasmon is given for light polarised along c, where the crystal conducts best. That polarisation's ε₁ first rises through zero at 4.48 eV, but with an ε₂ of 6.2 that is too damped to count as a plasmon. That polarisation has no plasmon up to 24 eV.", "For light polarised along c, the ε₂ of the transitions between bands is already over 1 at 0.3 eV, the lowest energy that is looked at, so no onset is given.", "At 633 nm, by axis, ε is −4.5 + 18i across c and −12 + 11i along c. Depending on the polarisation, it reflects 57% across c and 72% along c, a contrast of 15 points.", "The absorption of a small sphere of it in water has no strong, clear peak between 0.5 and 5 eV, but rises to 54 μm² per μm³ by 5 eV. The sphere's plasmon needs ε₁ near −3.5 and a small ε₂.", "From 5.10 eV to 5.74 eV, ε₁ is negative for one polarisation and positive for another, and that is the widest of several such stretches. But to count as hyperbolic it has to be larger in size than ε₂ in both, and no such range is 0.05 eV wide. Within that stretch it comes nearest at 5.49 eV, where ε is 0.60 + 8.7i across c and −0.43 + 6.5i along c."]}, "run_times": {"this_property": ["r²SCAN single point with independent-particle optics (6 atoms, 726 k-points, 363-point k-mesh for the optics, 88 bands, k·p interpolation between the k-points): 43 s on 4 vCPUs (AMD EPYC)."]}}